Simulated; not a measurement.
{"formula": "Mn7C3", "space_group": "Pnma", "property": "magnetic ground state among collinear orders", "method": {"name": "r²SCAN", "program": "dft", "known_error": "On metals of V to Ni other than oxides and halides in our tests, it told rightly whether a magnet has a net moment or is an antiferromagnet in 82 of 96, made strong magnets' net moments 14% too large on average, and gave moments to 13 of 22 that have no magnetic order. Its competing phases and elements may have used one too. Put on one zero, their energies agreed within 0.13 meV per atom in nine of ten, but about one magnetic run in fifty ended in another state."}, "notes": ["The moments are spins alone, and a site's is that within a sphere whose radius is about 0.4 of its atom's shortest bond.", "A label such as Mn1 counts that element's sites, in the structure's order.", "r²SCAN can give a metal moments that are too large, or that the real one lacks, and can choose the wrong order.", "r²SCAN's large moments on Mn made several metals' volumes over 5% too large in our tests."], "caution": "Some of these results are doubtful; see the notes after them.", "structure": {"cell": {"a": 4.76, "b": 7.096, "c": 12.116}, "sites": [["Mn", "4c", 0.0843, 0.25, 0.1271], ["Mn", "4c", 0.2825, 0.25, 0.6943], ["Mn", "4c", 0.2703, 0.25, 0.9117], ["Mn", "8d", 0.0659, 0.0643, 0.307], ["Mn", "8d", 0.2505, 0.564, 0.0155], ["C", "4c", 0.468, 0.25, 0.0623], ["C", "8d", 0.0475, 0.0262, 0.86]], "relaxed_in": "r²SCAN", "starting_structure": "a measured one from the Crystallography Open Database"}, "values": {"magnetic_order": "antiferromagnetic", "kind_of_order_is_decided_in_this_method": true, "net_moment_μB_per_formula_unit": 0.0, "site_moments_μB": {"Mn1": [2.54, -2.54], "Mn2": [3.1, -3.1], "Mn3": [2.29, -2.29], "Mn4": [2.87, -2.87], "Mn5": [2.77, -2.77], "C1": [0.04, -0.04], "C2": [0.03, -0.03]}, "list_of_orders": [{"order": "the ground state's order (spins opposed in all of the Mn2–Mn5 pairs at 2.54 Å, all of the Mn3–Mn5 pairs at 2.56 Å, all of the Mn2–Mn3 pairs at 2.63 Å and all of the Mn4–Mn5 pairs at 2.67 Å)", "energy_meV_per_magnetic_atom": -154}, {"order": "spins opposed in all of the Mn2–Mn5 pairs at 2.54 Å, all of the Mn3–Mn5 pairs at 2.56 Å, none of the Mn2–Mn3 pairs at 2.63 Å and none of the Mn4–Mn5 pairs at 2.67 Å", "energy_meV_per_magnetic_atom": -106}, {"order": "spins opposed in none of the Mn2–Mn5 pairs at 2.54 Å, all of the Mn3–Mn5 pairs at 2.56 Å, all of the Mn2–Mn3 pairs at 2.63 Å and all of the Mn4–Mn5 pairs at 2.67 Å", "energy_meV_per_magnetic_atom": -102}, {"order": "parallel spins", "energy_meV_per_magnetic_atom": 0}]}, "ground_state": {"method": "r²SCAN", "program": "dft", "energy_above_hull_meV_per_atom": 86}, "notes_on_the_results": {"notes": ["By their coarse meshes of k-points, the list's energies can be several meV off.", "Its volume ends 8% larger than in the measured structure from which it began, which is beyond the usual error.", "Spins are opposed in all of the Mn2–Mn5 pairs at 2.54 Å and in all of the Mn1–Mn4 pairs at 2.55 Å.", "This is the lowest state found from 114 collinear starts. The list's distances and energies, per Mn, are from rougher runs with fewer k-points, on one structure close to the final one. With the two compared states relaxed and with the full k-points, this state lies 58 meV per Mn below the state that parallel spins led to. Some spins of a parallel start turned over by themselves, so there is no relaxed parallel state to compare with. The list leaves out further states, from −100 up."]}}